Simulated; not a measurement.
{"formula": "LaMnAgGe2", "space_group": "I-4m2", "property": "magnetic ground state among collinear orders", "method": {"name": "r²SCAN", "program": "dft", "known_error": "On metals of V to Ni other than oxides and halides in our tests, it told rightly whether a magnet has a net moment or is an antiferromagnet in 82 of 96, made strong magnets' net moments 14% too large on average, and gave moments to 13 of 22 that have no magnetic order. Its competing phases and elements may have used any of our builds. Put on one zero, their energies agreed within 0.13 meV per atom in nine of ten, but about one magnetic run in fifty ended in another state."}, "notes": ["The moments are spins alone, and a site's is that within a sphere whose radius is about 0.4 of its atom's shortest bond.", "Moments that are too large can reverse the polarisation's sign, as they do in iron.", "In our tests r²SCAN made most magnetic metals' net moments too large, a few by over half. A weak moment can be several times too large, and even a large one may not be real."], "caution": "Some of these results are doubtful; see the notes after them.", "structure": {"cell": {"a": 4.322, "c": 10.936}, "sites": [["La", "2a", 0, 0, 0], ["Mn", "2c", 0, 0.5, 0.25], ["Ag", "2d", 0, 0.5, 0.75], ["Ge", "4e", 0, 0, 0.3847]], "relaxed_in": "r²SCAN", "starting_structure": "a calculated one from the Open Quantum Materials Database"}, "values": {"magnetic_order": "ferromagnetic", "kind_of_order_is_decided_in_this_method": true, "net_moment_μB_per_formula_unit": 4.1, "magnetisation_T": 0.47, "site_moments_μB": {"La": 0.03, "Mn": 3.92, "Ge": -0.05}, "spin_polarisation_at_fermi_level_percent": -41, "list_of_orders": [{"order": "parallel spins", "energy_meV_per_magnetic_atom": 0}, {"order": "spins opposed in 1/4 of the Mn–Mn pairs at 4.32 Å and 1/4 at 6.26 Å", "energy_meV_per_magnetic_atom": 44}, {"order": "spins opposed in all of the Mn–Mn pairs at 4.32 Å and half at 6.26 Å", "energy_meV_per_magnetic_atom": 53}, {"order": "spins opposed in half of the Mn–Mn pairs at 4.32 Å and half at 6.26 Å", "energy_meV_per_magnetic_atom": 75}]}, "ground_state": {"method": "r²SCAN", "program": "dft", "energy_above_hull_meV_per_atom": 26}, "notes_on_the_results": {"notes": ["By their coarse meshes of k-points, the list's energies can be several meV off.", "The polarisation is averaged over about 0.1 eV, and is negative since it favours the minority spin.", "This is the lowest state found from five collinear starts. The list's distances and energies, per Mn, are from rougher runs with fewer k-points, on the structure relaxed from parallel spins. With the two compared states relaxed and with the full k-points, the best other state of short period (spins opposed in all of the pairs at 4.32 Å and half at 6.26 Å) lies 57 meV per Mn higher. An order that turns over less often, as with two layers up and two down, or unevenly, as with one spin in four, lies closer to parallel spins, at +44 meV per Mn in the rougher runs, but isn't counted as the best other state. The list leaves out further states, from +95 up."]}}